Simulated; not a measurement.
{"formula": "Cm2TeI2", "space_group": "R-3m", "property": "relaxed structure and formation energy", "method": {"name": "r²SCAN+rVV10", "program": "dft", "known_error": "On compounds of Pa to Cm in our tests, with or without rVV10, it missed over 50 measured formation enthalpies by 0.07 to 0.08 eV per atom and 147 volumes by 2.2% on average."}, "notes": ["DFT took every step of the relaxation. No distortion of lower symmetry was looked for, except any that an order of spins or orbitals brings, so the crystal may be unstable against one.", "The values with spin–orbit coupling rest on a further run, with no atom moved and the spins started along c. All the others leave it out. With Pa to Cm we haven't tested the coupling's effect on the formation energy against measurement, and it can differ much between functionals and between programs.", "The hull is built from a list of measured and predicted phases of these elements, in the same method. Most of those were relaxed by a learned potential and then loosely by DFT, which in a few left the potential's cell as it was.", "In our tests the cohesive energies of Th to Cm missed by up to 1 eV per atom.", "The density takes Cm's mass number as 247.", "The states at the Fermi level are averaged over about 0.1 eV.", "Our list of phases has no other structure of this formula, so none was compared.", "Nearly all the compounds of Cm from which the hull is built are copies of like elements' compounds, so a missing competing phase is likelier than usual.", "Curium has no stable isotope, so this crystal is radioactive.", "Without a U, r²SCAN+rVV10 can turn an insulating oxide or halide with moments into a metal."], "caution": "Some of these results are doubtful; see the notes after them.", "values": {"formation_energy_eV_per_atom": -1.417, "energy_above_hull_meV_per_atom": 23, "cohesive_energy_eV_per_atom": 4.16, "band_gap_eV": 0.0, "states_at_fermi_level_per_eV_per_atom": 0.38, "unenhanced_sommerfeld_coefficient_mJ_per_K2_per_mol_of_atoms": 0.89, "density_g_per_cm3": 8.27, "volume_Å3_per_atom": 35.15, "magnetic_order": "antiferromagnetic", "kind_of_order_is_decided_in_this_method": true, "net_moment_μB_per_formula_unit": 0.0, "formation_energy_with_spin_orbit_eV_per_atom": -1.377, "band_gap_with_spin_orbit_eV": 0.0, "states_at_fermi_level_with_spin_orbit_per_eV_per_atom": 0.33, "dimensions_of_bonding": 2, "is_polar": false, "nearest_neighbours_Å": {"Cm–Te": 3.04, "Cm–I": 3.19}, "neighbours": {"Cm": "3 Te at 3.04 Å and 3 I at 3.19 Å [CmTe₃I₃ octahedron]", "Te": "6 Cm at 3.04 Å", "I": "3 Cm at 3.19 Å"}}, "structure": {"cell": {"a": 4.357, "c": 32.071}, "sites": [["Cm", "6c", 0, 0, 0.3867], ["Te", "3a", 0, 0, 0], ["I", "6c", 0, 0, 0.2189]], "relaxed_in": "r²SCAN+rVV10", "before_relaxation": {"source": "a calculated one, made by putting other elements into a structure from the Materials Project or the Crystallography Open Database, with its cell estimated from like compounds, by learned potentials and a fit to DFT's volumes", "space_group": "R-3m", "cell": {"a": 4.374, "c": 32.38}, "sites": [["Cm", "6c", 0, 0, 0.3846], ["Te", "3a", 0, 0, 0], ["I", "6c", 0, 0, 0.222]]}}, "notes_on_the_results": {"notes": ["Through its 3 Te and 3 I, Cm shares edges with 9 Cm, and corners with 3 Cm (Cm–Te–Cm 180°).", "The strongest bonds, judged by their lengths, form layers, and the shortest contact between those is I–I at 4.19 Å.", "The formation energy is relative to antiferromagnetic distorted double hcp Cm, trigonal Te and solid I₂.", "The relaxed crystal is itself among the listed phases, one built by analogy with a form of La₂TeI₂.", "In its magnetic order, a distortion strains the crystal by up to 0.8% and shifts atoms by up to 0.01 Å, which is averaged out in the structure that is given.", "r²SCAN+rVV10 can choose the wrong magnetic order in a metal.", "The lowest mixture of other formulas isn't listed, since one of its compounds is held out so that predictions can be checked on it. It counts in the hull as any other does."]}, "run_times": {"relaxation_and_ground_state": ["r²SCAN+rVV10 single point, 9 runs (spin-polarised): from 20 s (5 atoms, 64 k-points) to 2.0 min (10 atoms, 128 k-points, light settings) on 4 vCPUs, summing to 8.6 min.", "r²SCAN+rVV10 single point, 2 runs (10 atoms, 128 k-points, spin-polarised, light settings): 42 to 65 s each on 16 vCPUs (AMD EPYC).", "r²SCAN+rVV10 relaxation (5 atoms, 338 k-points, spin-polarised, 8 steps): 3.7 min on 4 vCPUs (Intel Xeon 6975P-C).", "r²SCAN+rVV10 relaxation, 2 runs (spin-polarised): 1.7 min (5 atoms, 675 k-points, 7 steps) and 2.9 min (10 atoms, 280 k-points, 6 steps) on 16 vCPUs.", "r²SCAN+rVV10 relaxation (10 atoms, 120 k-points, spin-polarised, 11 steps): 49 s on one H100 GPU.", "r²SCAN+rVV10 single point with band energies (10 atoms, 280 k-points, bands at 204 k-points, spin-polarised): 22 s on one H100 GPU.", "r²SCAN+rVV10 single point with density of states (10 atoms, 70 k-points, 560-point k-mesh for the density of states, spin-polarised): 74 s on 4 vCPUs (AMD EPYC 9R45).", "r²SCAN+rVV10+SOC single point with density of states (10 atoms, 70 k-points, 560-point k-mesh for the density of states): 11 min on 16 vCPUs (Intel Xeon Platinum 8488C).", "Together these used 5.7 vCPU-hours and 72 s of an H100."]}}